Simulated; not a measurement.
{"formula": "Ti2Ta3Nb", "space_group": "P2_1/m", "property": "orbital make-up of the electronic states", "method": {"name": "r²SCAN, with Löwdin's projections of the states", "program": "our DFT code", "known_error": "In our tests on 61 crystals, our DFT code and VASP agreed within 0.05 eV on a centre and 1 point on a share nine times in ten, but another choice of orbitals often changes a share by 10 to 60% of itself, and typically moves a centre by 0.1 eV, or by 0.3 for an early metal's d and 0.7 for a metal's p."}, "notes": ["Our DFT code projects the states on free atoms' orbitals, made orthogonal by Löwdin's method, and our own script averages over energy, so counts and shares are approximate.", "A shell's centre is the mean energy of the middle 80% of its filled states, over all its element's atoms, and its marks are the means around their 10% and 90% points. Its count includes its share of the bonds, so a formally empty shell has one too.", "Energies are from the Fermi level, and states are counted down to −17 eV. A shell may have gaps between its marks, so its centre is a mean and needn't be a level. Weight in a distant band can pull a mark far out, and the centre too.", "Densities of states are of both spins, and are converged to about 5%, except beside narrow peaks and in dips. Those at the Fermi level are averaged over about 0.1 eV, so beside a steep edge they take in its tail.", "The rest of the states lies in shells that aren't named, such as most elements' outer s, or in no orbital, as between the atoms. Most metals' empty p shells aren't projected on, so their neighbours' counts and shares take in part of that weight.", "These states are calculated without spin–orbit coupling, which would split Ta 5d.", "The remaining notes are on the crystal's structure and ground state.", "r²SCAN can give a metal moments that are too large, or that the real one lacks, and can choose the wrong order."], "values": {"filled_shells": {"Ti 3d": {"electrons_per_atom": 2.8, "centre_eV": -1.23, "lower_mark_eV": -3.0, "upper_mark_eV": -0.2}, "Ta 5d": {"electrons_per_atom": 4.1, "centre_eV": -1.67, "lower_mark_eV": -3.4, "upper_mark_eV": -0.3}, "Nb 4d": {"electrons_per_atom": 4.4, "centre_eV": -1.61, "lower_mark_eV": -3.4, "upper_mark_eV": -0.4}}, "states_at_the_fermi_level_per_eV_per_atom": 1.39, "mean_states_per_eV_per_atom_in_ranges_from_the_fermi_level": {"−1.5 to 0 eV": 1.53, "−0.3 to 0 eV": 1.5, "0 to 0.3 eV": 1.3, "0 to 1.5 eV": 0.82}, "shares_at_the_fermi_level_percent": {"Ta 5d": 39, "Ti 3d": 33, "Nb 4d": 13, "the rest": 15}, "states_at_the_fermi_level_per_eV_per_atom_of_its_element": {"Ti 3d": 1.36, "Ta 5d": 1.09, "Nb 4d": 1.07}}, "structure": {"cell": {"a": 6.588, "b": 4.649, "c": 7.193, "beta": 103.86}, "sites": [["Ti", "2e", 0.0418, 0.25, 0.1634], ["Ti", "2e", 0.3784, 0.25, 0.5048], ["Ta", "2e", 0.208, 0.25, 0.8277], ["Ta", "2e", 0.5402, 0.25, 0.167], ["Ta", "2e", 0.8733, 0.25, 0.4962], ["Nb", "2e", 0.7092, 0.25, 0.8373]], "relaxed_in": "r²SCAN", "starting_structure": "a calculated one from the Alexandria database"}, "ground_state": {"method": "r²SCAN", "program": "our DFT code", "energy_above_hull_meV_per_atom": 62, "magnetic_order": "antiferromagnetic"}, "notes_on_the_results": {"notes": ["Within 1.5 eV of the Fermi level the density of states, per eV and atom and averaged over about 0.1 eV, is highest (1.75) at −1.10 eV. It stays above half of that from −1.58 to +0.68 eV, which reaches beyond those 1.5 eV. Within 1.5 eV of the Fermi level it is lowest (0.31) at +1.35 eV."]}, "run_times": {"this_property": ["Our DFT code, r²SCAN single point with density of states (24 atoms, 144 k-points, 700-point k-mesh for the density of states, spin-polarised): 3.8 min on 16 vCPUs (AMD EPYC)."]}}